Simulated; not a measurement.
{"formula": "VSb2", "space_group": "C2/m", "property": "plasma frequency and Fermi velocity", "method": {"name": "r²SCAN", "program": "The DFT code and BoltzTraP2 26.3.1", "known_error": "In our tests on 28 metals, its plasma frequencies missed the measured ones by 13% in the median and were mostly too high, most of all in the magnets Fe and FeSn, at 1.7 and 2.6 times the measured."}, "notes": ["BoltzTraP2 interpolated the bands from 608 irreducible k-points. The sums over the Fermi surface are at 300 K, without spin–orbit coupling. The plasma frequency is Drude's, unscreened. All electrons are taken to have one mean free path λ, which isn't calculated. Correlations that make electrons heavier are left out.", "These are the figures of the magnetic order that is given, and can change much with that order."], "caution": "Some of these results are doubtful; see the notes after them.", "values": {"plasma_frequency_eV": 1.03, "rms_fermi_velocity_1e5_m_per_s": 2.13, "resistivity_times_mean_free_path_1e-16_ohm_m2": 106, "lowest_plasma_frequency_eV": 0.61, "highest_plasma_frequency_eV": 1.26, "resistivity_times_mean_free_path_along_best_axis_1e-16_ohm_m2": 73.7, "resistivity_times_mean_free_path_along_worst_axis_1e-16_ohm_m2": 275}, "structure": {"cell": {"a": 10.068, "b": 3.597, "c": 8.104, "beta": 120.79}, "sites": [["V", "4i", 0.1507, 0, 0.1903], ["Sb", "4i", 0.1534, 0, 0.5423], ["Sb", "4i", 0.4054, 0, 0.1077]], "relaxed_in": "r²SCAN", "starting_structure": "a calculated one from the Open Quantum Materials Database"}, "ground_state": {"method": "r²SCAN", "program": "dft", "energy_above_hull_meV_per_atom": 88, "magnetic_order": "antiferromagnetic"}, "notes_on_the_results": {"notes": ["The plasma frequency is 1.26 eV at 3° from [101], 1.10 along b and 0.61 at 11° from [10−1], with a root mean square of 1.03. On their own k-mesh, these sums have 0.19 states per eV and atom at the Fermi level.", "The resistivity times λ is 73.7 × 10⁻¹⁶ Ω m² at 4° from [101], 89.5 along b and 275 at 11° from [10−1], with a harmonic mean of 106.", "In this method it has few carriers, whose number rests on a slight overlap of the bands, so these figures are only rough.", "The remaining notes are on the crystal's structure and ground state.", "Another structure of this formula, one built by analogy with a form of CrSb₂, in space group Pnnm, lies 33 meV per atom below the crystal.", "Only some starts reach its moments, and DFT often gives such a metal moments that the real one lacks, so this one's may not be real."]}, "run_times": {"this_property": ["r²SCAN single point with band energies, 5 runs (12 atoms, 400 k-points, spin-polarised): from 37 s (bands at 88 k-points) to 72 s (bands at 320 k-points) on 16 vCPUs, summing to 4.5 min.", "BoltzTraP2, band interpolation and Boltzmann transport, 3 runs (12 atoms, 10 bands): from 4 s (225 irreducible k-points) to 6 s (608 irreducible k-points) on 4 vCPUs (AMD EPYC), summing to 15 s.", "Together these used 73 vCPU-minutes."]}}